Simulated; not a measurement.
{"material": "amorphous La₄₀Zr₃₁Ti₂₉ oxide", "family": "optical oxide films and glasses", "design": {"base": "La", "second": "Ti", "second_percent": 29, "third": "Zr", "third_percent": 31, "fourth": null, "fourth_percent": 0}, "nominal_atomic_percent": {"La": 14.29, "O": 64.29, "Ti": 10.36, "Zr": 11.07}, "method": "One cell of this glass, which learned potentials quenched from the melt and DFT then relaxed. One cell's values scatter about the glass's. Springs kept the hot anions from pairing. So fast a quench leaves more disorder than a real glass has, and the composition may really crystallise or unmix. VASP then calculated the cells in r²SCAN+rVV10 at one k-point, without spin. A cell counts as relaxed if no force is over 0.15 eV/Å. A learned potential proposes how the ions follow a strain or a field, and directions in which it slides are pinned. That can leave one cell's modulus a fifth too high. The moduli are Voigt's averages, an upper bound. Neighbours are counted within 1.32 times the cation's usual distance to its three nearest anions, and their means are over the cations. The mean bond length averages each kind of bond's median. The formation energy is from the elements' crystals and molecules, whose runs had their own cutoff and k-meshes, with no correction. The electrons' responses are plain r²SCAN's. The spectrum is of independent electrons on a finer mesh, with the empty bands raised by HSE06's shift. Tauc's line is fitted where α is 30,000 to 200,000 per cm, and no gap is given where it ends well below the cells' lowest transitions. The index is at 633 nm, from ε∞ in a finite field, with that spectrum's dispersion.", "check_against_measurements": {"summary": "Against measurements on dense films and bulk glasses of oxides and oxynitrides, this method's mean error, and its root-mean-square error in a change, were: density 1% low and 5% (45 cases); Young's modulus 18% low and 21% (29 cases); index 1% high and 3% (34 cases); dielectric constant κ 3% low and 37% (76 cases); Tauc gap 13% low and 23% (31 cases, and 1 with no value). Over amorphous materials of all sorts, they were 1% high and 2% for 50 bond lengths, and 1% high and 13% for 53 coordination numbers. No formation energy or thermal conductivity was compared.", "properties": {"density": {"bar": "met", "least_change_taken_as_resolved": "12%"}, "Young's modulus": {"bar": "missed, with an error in a change of 21% (23% among films), against a bar of 11% and 64% for predicting no change", "least_change_taken_as_resolved": "26%"}, "refractive index": {"bar": "missed, with an error in a change of 4.1% among films, against a bar of 3.5% and 19% for predicting no change", "least_change_taken_as_resolved": "7%"}, "dielectric constant κ": {"bar": "missed, with an error in a change of 37% (45% among films), against a bar of 15% and 90% for predicting no change", "least_change_taken_as_resolved": "57%"}, "Tauc gap": {"bar": "missed, with an error in a change of 23%, against a bar of 9% and 39% for predicting no change", "least_change_taken_as_resolved": "26%"}, "mean bond length": {"bar": "missed, with an error in a change of 2.7% among films, against a bar of 2% and 22% for predicting no change", "least_change_taken_as_resolved": "4%"}, "mean coordination number": {"bar": "missed, with an error in a change of 13% (15% among films), against a bar of 10% and 69% for predicting no change", "least_change_taken_as_resolved": "17%"}}}, "known_limit": "In the comparison with measurements, five of nine films with much La or Zr had a calculated κ of 1.6 to 1.8 times the measured one, though two of LaLuO₃ had a third too little. So a rise in κ that comes from adding either may not be real.", "atoms_in_the_cell": {"La": 14, "O": 63, "Ti": 10, "Zr": 11}, "density_g_per_cm3": 5.585, "youngs_modulus_gpa": 96.206, "mean_coordination": 6.657, "mean_bond_length_angstrom": 2.26, "formation_energy_ev_per_atom": -3.638, "bulk_modulus_gpa": 89.278, "shear_modulus_gpa": 36.43, "failures": [], "structure_from_the_learned_potential": {"cubic_cell_side_angstrom": 10.983, "positions_angstrom": {"La": [[1.875, 5.468, 0.456], [3.259, 3.171, 6.607], [10.62, 0.351, 1.366], [8.977, 3.721, 2.893], [7.348, 9.821, 2.534], [5.874, 1.462, 4.347], [0.174, 8.446, 3.46], [1.655, 8.793, 10.184], [7.776, 9.244, 9.622], [9.929, 0.878, 8.585], [3.909, 8.177, 3.388], [7.834, 4.992, 9.421], [2.223, 1.478, 9.904], [10.805, 8.328, 7.406]], "O": [[10.408, 1.857, 3.399], [6.089, 7.785, 1.892], [6.452, 2.701, 9.919], [7.754, 1.689, 7.699], [8.601, 9.338, 7.252], [7.511, 1.385, 2.338], [4.204, 0.977, 0.352], [7.64, 10.633, 4.953], [5.414, 8.58, 9.69], [10.122, 1.592, 6.441], [1.886, 7.054, 4.368], [0.902, 3.953, 9.571], [8.735, 0.41, 10.539], [10.189, 8.499, 9.704], [3.96, 2.241, 3.143], [9.605, 3.445, 8.642], [1.581, 10.639, 0.401], [9.568, 6.186, 7.9], [8.977, 9.026, 1.079], [2.595, 4.393, 4.276], [3.808, 6.285, 1.845], [3.351, 10.374, 9.284], [5.229, 3.778, 4.967], [3.953, 9.229, 0.854], [9.715, 10.243, 3.243], [0.276, 3.795, 1.365], [3.583, 3.809, 1.041], [1.771, 1.72, 5.1], [0.75, 10.351, 8.134], [7.372, 4.337, 7.068], [7.697, 8.088, 4.177], [5.28, 6.307, 4.21], [3.063, 7.981, 7.701], [0.128, 4.529, 3.876], [5.646, 9.057, 6.221], [3.284, 6.991, 10.155], [10.96, 1.737, 10.476], [1.661, 1.744, 7.671], [4.264, 2.37, 8.751], [8.683, 3.156, 0.484], [7.675, 7.106, 10.464], [0.074, 10.221, 5.528], [6.474, 10.558, 0.355], [2.121, 9.711, 3.015], [5.824, 10.842, 8.699], [1.096, 6.48, 8.795], [8.178, 2.403, 4.941], [2.97, 10.457, 6.313], [3.216, 4.629, 9.328], [5.653, 5.373, 10.388], [6.337, 4.546, 2.375], [0.601, 7.465, 1.122], [9.988, 5.409, 10.433], [1.682, 1.551, 1.986], [7.378, 6.956, 6.534], [4.312, 5.505, 7.107], [9.999, 4.332, 6.314], [5.14, 1.478, 6.545], [10.381, 6.889, 5.373], [7.916, 5.257, 4.606], [1.518, 5.033, 6.822], [8.885, 6.159, 2.084], [4.882, 10.507, 3.194]], "Ti": [[7.401, 8.879, 5.882], [8.969, 5.911, 6.06], [10.437, 3.528, 10.759], [1.17, 5.514, 4.983], [8.675, 2.969, 6.612], [4.771, 10.279, 10.591], [5.933, 1.562, 8.151], [10.957, 4.85, 8.177], [1.39, 0.336, 6.455], [2.911, 6.215, 8.344]], "Zr": [[7.357, 1.531, 0.362], [9.616, 7.244, 0.414], [4.423, 4.382, 2.985], [4.224, 9.59, 7.578], [7.123, 6.419, 3.029], [1.359, 2.776, 3.485], [5.12, 7.177, 0.158], [4.637, 3.669, 10.349], [9.506, 0.564, 4.782], [5.925, 5.422, 5.945], [3.248, 0.25, 2.119]]}}, "structure_relaxed_by_dft": {"cubic_cell_side_angstrom": 10.966, "positions_angstrom": {"La": [[1.885, 5.455, 0.448], [3.23, 3.177, 6.551], [10.599, 0.332, 1.34], [8.937, 3.717, 2.873], [7.327, 9.803, 2.543], [5.87, 1.446, 4.394], [0.166, 8.434, 3.462], [1.691, 8.786, 10.153], [7.756, 9.199, 9.642], [9.86, 0.842, 8.56], [3.895, 8.175, 3.396], [7.812, 4.939, 9.432], [2.203, 1.468, 9.84], [10.795, 8.33, 7.398]], "O": [[10.387, 1.856, 3.358], [6.091, 7.778, 1.911], [6.434, 2.674, 9.901], [7.687, 1.705, 7.628], [8.582, 9.345, 7.275], [7.517, 1.387, 2.359], [4.216, 1.015, 0.321], [7.63, 10.616, 4.96], [5.426, 8.566, 9.741], [10.118, 1.594, 6.428], [1.891, 7.043, 4.355], [0.915, 3.911, 9.545], [8.706, 0.412, 10.548], [10.185, 8.488, 9.699], [4.016, 2.246, 3.129], [9.584, 3.416, 8.603], [1.578, 10.636, 0.365], [9.544, 6.194, 7.898], [8.966, 8.984, 1.085], [2.58, 4.386, 4.263], [3.816, 6.288, 1.844], [3.364, 10.377, 9.245], [5.215, 3.743, 5.035], [3.929, 9.244, 0.865], [9.688, 10.232, 3.223], [0.277, 3.767, 1.375], [3.555, 3.816, 1.072], [1.738, 1.719, 5.034], [0.728, 10.37, 8.127], [7.404, 4.368, 7.058], [7.707, 8.073, 4.186], [5.272, 6.272, 4.206], [3.093, 8.003, 7.722], [0.1, 4.547, 3.875], [5.628, 9.032, 6.203], [3.3, 6.987, 10.15], [10.926, 1.723, 10.433], [1.701, 1.738, 7.607], [4.274, 2.431, 8.67], [8.663, 3.157, 0.465], [7.688, 7.052, 10.452], [0.018, 10.202, 5.508], [6.456, 10.547, 0.383], [2.105, 9.715, 2.989], [5.832, 10.811, 8.715], [1.106, 6.476, 8.799], [8.186, 2.42, 4.934], [2.851, 10.353, 6.199], [3.215, 4.645, 9.358], [5.641, 5.328, 10.422], [6.349, 4.521, 2.394], [0.614, 7.441, 1.127], [10.023, 5.378, 10.361], [1.699, 1.554, 1.96], [7.369, 6.968, 6.534], [4.323, 5.505, 7.122], [10.029, 4.352, 6.32], [5.008, 1.235, 6.559], [10.374, 6.903, 5.377], [7.912, 5.265, 4.612], [1.538, 5.068, 6.829], [8.88, 6.137, 2.072], [4.879, 10.49, 3.211]], "Ti": [[7.393, 8.871, 5.892], [8.968, 5.913, 6.072], [10.426, 3.5, 10.751], [1.161, 5.514, 4.984], [8.697, 2.984, 6.612], [4.769, 10.249, 10.572], [5.893, 1.527, 8.113], [10.945, 4.863, 8.205], [1.346, 0.36, 6.38], [2.931, 6.219, 8.324]], "Zr": [[7.311, 1.522, 0.384], [9.63, 7.221, 0.399], [4.431, 4.372, 2.998], [4.191, 9.675, 7.484], [7.133, 6.414, 3.035], [1.325, 2.808, 3.42], [5.106, 7.136, 0.191], [4.616, 3.629, 10.357], [9.478, 0.587, 4.746], [5.929, 5.427, 5.954], [3.264, 0.264, 2.107]]}}, "run_times": ["melt and quench on the learned potential PET-MAD-S 1.6 (with VASP's single points, to correct its pressure), 6 runs (98 to 101 atoms): 9,253 to 28,513 s each on 4 vCPUs (AMD EPYC).", "r²SCAN+rVV10 relaxation in VASP, 6 runs (98 to 101 atoms): 583 to 2,327 s each on 16 vCPUs (AMD EPYC, Intel Xeon).", "r²SCAN response to a field in VASP, 4 runs (98 to 101 atoms): 2,207 to 5,908 s each on 16 vCPUs (AMD EPYC).", "r²SCAN+rVV10 force constants in VASP, 4 runs (98 to 101 atoms): 856 to 2,237 s each on 16 vCPUs (AMD EPYC, Intel Xeon).", "r²SCAN+rVV10 elastic constants in VASP, 6 runs (98 to 101 atoms): 1,420 to 4,365 s each on 16 vCPUs (AMD EPYC, Intel Xeon).", "HSE06 levels in VASP, 4 runs (98 to 101 atoms): 242 to 692 s each on 16 vCPUs (AMD EPYC, Intel Xeon).", "r²SCAN optical spectrum in VASP, 4 runs (98 to 101 atoms): 694 to 1,400 s each on 16 vCPUs (AMD EPYC, Intel Xeon)."]}